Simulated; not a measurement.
{"formula": "Rb3CaCu2F9", "space_group": "C2", "property": "magnetic ordering temperature, exchange couplings and magnons", "method": {"name": "r²SCAN+U (U = 3 eV on Cu) fit to collinear orders' energies, with a classical Monte Carlo", "program": "The DFT code and UppASD 6.0.2", "known_error": "Our tests had too few crystals with such spins to give its error."}, "notes": ["The couplings are from the energies of collinear orders, with the relaxed crystal held. 14 runs were made, in cells of up to 60 atoms. The k-meshes have 12 to 24 points.", "The Curie–Weiss temperature is much rougher than an ordering temperature, and can have the wrong sign where couplings compete.", "With the same couplings, quantum spins S would have mean-field and Curie–Weiss temperatures (S + 1)/S times as large as these classical ones.", "With a U the couplings and magnons may still be too strong. Classical spins order too low, which can hide that in the temperature.", "The remaining notes are on the crystal's structure and ground state.", "In our tests on five chlorides and bromides, the gap in r²SCAN with a U was up to 1.5 eV too narrow. We have tested no fluoride, whose gap may be several eV too narrow.", "r²SCAN+U can choose the wrong magnetic order, or give one to a crystal that really has none.", "With a U, an order of the d orbitals can distort a crystal far more than it really does."], "structure": {"cell": {"a": 10.213, "b": 6.044, "c": 7.341, "beta": 91.92}, "sites": [["Rb", "2a", 0, 0, 0], ["Rb", "4c", 0.1682, 0.5146, 0.6754], ["Ca", "2b", 0, 0.0228, 0.5], ["Cu", "4c", 0.1616, 0.5087, 0.1629], ["F", "2a", 0, 0.4919, 0], ["F", "4c", 0.0804, 0.7668, 0.3278], ["F", "4c", 0.0874, 0.2852, 0.3166], ["F", "4c", 0.1803, 0.0123, 0.6782], ["F", "4c", 0.2387, 0.7194, 0.0084]], "relaxed_in": "r²SCAN+U (U = 3 eV on Cu)", "starting_structure": "a calculated one from the Alexandria database"}, "values": {"neel_temperature_K": null}, "ground_state": {"method": "r²SCAN+U", "program": "dft", "energy_above_hull_meV_per_atom": 15, "magnetic_order": "antiferromagnetic"}, "notes_on_the_results": {"notes": ["Without a U, this fit gave KCuF₃ five times its measured temperature, so with spins on Cu none of the figures below is given as a value.", "They are fitted to E = −Σ J e·e over pairs of unit vectors, so a positive J favours parallel spins. There are 7 couplings, out to 6.0 Å, which take in those of longer bonds. Of the couplings, 2 are too small to tell from none, and taken as none. The fit misses the energies by 0.01 meV per spin, where those energies span 12 meV per spin. The spins are Cu 1.0 μB, by the orders' net moments.", "The chief couplings in meV, each with the first atom's number of such neighbours and how their spins lie: Cu–Cu −10.2 (1 at 4.01 Å, opposed), +1.0 (2 at 4.29 Å, parallel), −0.23 (2 at 5.93 Å, opposed), +0.01 (2 at 5.93 Å, opposed), −0.07 (1 at 6.04 Å, opposed).", "All of one atom's couplings add up to: Cu +12.8 meV. In such a sum each counts as positive where it favours this order. In the model, parallel spins lie 11 meV per spin above this order, with the structure held.", "In the model this order is stable against every small turn, so no spiral, canting or other order lies lower.", "In a classical Monte Carlo (UppASD) it orders at 11 K, against 50 K in mean field. The Curie–Weiss temperature is −33 K for these classical spins.", "Magnons, by UppASD's linear spin-wave theory without anisotropy: their band is 23 meV wide, and long waves travel at 7.5 km/s in the fastest direction and 1.9 in the slowest.", "The remaining notes are on the crystal's structure and ground state.", "The crystal's relaxation began in space group P-3m1 with 15 atoms in the primitive cell, and didn't keep that symmetry."]}, "run_times": {"this_property": ["r²SCAN+U single point, 14 runs (spin-polarised): from 16 s (60 atoms, 12 k-points) to 1.8 min (60 atoms, 18 k-points) on 16 vCPUs, summing to 11 min.", "UppASD, classical Heisenberg Monte Carlo temperature scan with the model's ground state and spin waves (4 spins and 16 couplings per cell, supercells of some thousands of spins): 18 s on 16 vCPUs (Intel Xeon).", "Together these used 3.0 vCPU-hours."]}}